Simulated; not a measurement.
{"formula": "Li4NCl", "space_group": "R-3m", "property": "Bader charges", "method": {"name": "r²SCAN, with Bader's analysis of the density", "program": "our DFT code", "known_error": "In our tests on over 100 crystals, our DFT code's and VASP's mean charges of an element differed by 0.01 e in the median, and by about 0.3 e at most, in perchlorates, where our DFT code's match a calculation with all the electrons."}, "notes": ["A Bader charge is not an oxidation state: in a salt it's usually smaller, and in an alloy it also counts how the atoms share the space.", "Our own script averages the atoms' charges, and gives any maximum of the density on a bond between two like atoms of a non-metal or metalloid to those atoms.", "The remaining notes are on the crystal's structure and ground state.", "The gap in r²SCAN is typically 20 to 30% too narrow, by our tests."], "structure": {"cell": {"a": 3.625, "c": 19.713}, "sites": [["Li", "6c", 0, 0, 0.0966], ["Li", "6c", 0, 0, 0.3443], ["N", "3a", 0, 0, 0], ["Cl", "3b", 0, 0, 0.5]], "relaxed_in": "r²SCAN", "starting_structure": "a calculated one from the Materials Project"}, "values": {"mean_charges_e": {"Li": 0.86, "N": -2.49, "Cl": -0.97}, "mean_basin_volumes_Å3": {"Li": 3.4, "N": 28.8, "Cl": 32.3}}, "ground_state": {"method": "r²SCAN", "program": "our DFT code", "energy_above_hull_meV_per_atom": 0, "magnetic_order": "none"}, "run_times": {"this_property": ["Our DFT code, r²SCAN single point with Bader charges (6 atoms, 500 k-points): 4 s on 4 vCPUs (AMD EPYC)."]}}